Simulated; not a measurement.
{"material": "amorphous SiO₂/largely crystalline HfO₂ with an oxide layer of 50% B and 50% La", "family": "dipole layers between amorphous silica and largely crystalline hafnia", "design": {"dopant": "B", "codopant": "La", "share": 50}, "added_cations_1e14_per_cm2": {"B": 3.63, "La": 3.63}, "method": "Learned potentials made this structure. NEP89 quenched the two films, and PET-MAD relaxed them, and then, with every mass set to 25 u, melted the middle of the stack at 5000 K, held it at 3200 K for 4.5 ps, cooled it to 1400 K in 9 ps and then to 100 K, and relaxed it. r²SCAN at 500 eV (PAW, Γ point, dipole correction) then relaxed it for up to 12 steps, towards 0.12 eV/Å. Atoms tagged 0 stayed where the potentials put them, and those tagged 2 moved as one body. The undoped stacks' and crystalline oxides' values were calculated beforehand in the DFT code, with the same PAW files. A threshold shift is the vacuum step of a blank, which is the same stack with a layer of HfO₂, less this stack's.", "check_against_measurements": "This method missed its check: for six elements, differences between mean shifts were 0.32 V off, where 0.25 was allowed and predicting no change gives 0.44. That supports a large change's direction, and not its size. The other quantities are unchecked.", "limits": "There is no silicon channel, gate metal or fixed charge, and the layer was put at the interface by hand. The potentials have no explicit long-range electrostatics. PET-MAD's energies favour large dipoles more than r²SCAN's do, so it probably exaggerates differences between layers. The slab's free faces can set its gap. The melt's height is fixed by an assumed volume for each oxide, which the added thickness mostly repeats.", "note": "This is one small glass. Its step scatters from glass to glass by 0.6 to 1.2 V, depending on the layer, so only the mean of many is a prediction. A state's shares are as the DFT code divides it among the atoms, and another division would give other shares.", "zero_of_the_shifts": "The blank only adds HfO₂ to HfO₂, which should shift nothing, yet its vacuum step lies 0.26 ± 0.05 V from that of the stack with no layer, for an unknown cause. So the zero of these shifts is unsure by about that much, and those from the blank were mostly more negative than the measured ones.", "threshold_shift_of_all_cells_V": {"mean": -0.439, "standard_error": 0.071, "cells": 127, "mean_from_the_stack_with_no_layer": -0.179}, "r2SCAN": {"vacuum_step_hafnia_less_silica_eV": -2.054, "slab_gap_eV": 4.023, "highest_filled_state_shares": {"O": 0.93, "Si": 0.02, "Hf": 0.0, "B": 0.01, "La": 0.04}, "lowest_empty_state_shares": {"O": 0.4, "Si": 0.0, "Hf": 0.59, "B": 0.0, "La": 0.0}, "threshold_shift_V": 0.394, "largest_force_left_eV_per_angstrom": 0.18, "dopants": {"B": {"effective_coordination_number": 3.15, "oxygen_bond_angstrom": 1.393, "share_of_its_oxygens_on_Si": 0.33, "share_of_its_oxygens_on_Hf": 0.5}, "La": {"effective_coordination_number": 5.14, "oxygen_bond_angstrom": 2.436, "share_of_its_oxygens_on_Si": 0.4, "share_of_its_oxygens_on_Hf": 0.55}}, "Si_O_Si_bridges": 44, "oxygens_on_one_Si": 8, "O_O_bonds": 0}, "structure_from_the_learned_potentials": {"cell_angstrom": [10.5, 10.5, 29.0], "elements": "O O O O O O Si O O O O Si O Si O O O O O O Si Si O O O Si O O Si Si O O Si O O O Si Si O O O Si O Si O Si O O O O O Si Si Si O O Si Si O Si O Si O Si O O O Si O O O Si O Hf Hf O O Hf O Hf Hf O O Hf O O Hf O O O O O Hf Hf Hf O O O O O O Hf O Hf O O O Hf O Hf O Hf Hf Hf O O Hf O O O O O O Hf O O O O O O O O Hf O O O Hf Hf O O Hf Hf O O B O O La O O La O O B O B O B O La O O O La", "tags": "01110010100100101010101110010100001011001011010001100111001001001101110112221122112222222111111122212222122211122111112121111222112112212122211111111111111111111111", "positions_angstrom": [[5.513, 0.102, 5.607], [9.59, 0.744, 9.942], [0.057, 7.127, 12.272], [6.283, 6.754, 10.209], [1.048, 9.253, 6.37], [4.401, 6.578, 8.495], [4.321, 3.57, 9.74], [0.268, 1.223, 5.566], [5.75, 1.06, 12.59], [9.171, 1.807, 7.552], [7.974, 6.078, 5.438], [4.371, 1.953, 12.394], [6.774, 4.021, 6.416], [9.333, 6.546, 8.179], [8.172, 0.224, 12.13], [2.059, 8.61, 8.684], [6.16, 8.991, 12.19], [5.366, 3.629, 8.498], [9.34, 6.604, 9.859], [2.837, 3.448, 9.057], [5.189, 7.638, 9.404], [8.251, 4.642, 6.216], [4.559, 4.869, 10.694], [8.018, 7.248, 12.255], [4.357, 3.087, 13.527], [6.03, 10.327, 8.621], [4.247, 4.987, 6.453], [6.408, 0.17, 10.144], [10.263, 1.562, 8.704], [2.525, 8.376, 10.243], [8.074, 7.434, 7.625], [4.642, 2.486, 6.199], [9.298, 1.867, 5.932], [9.106, 3.44, 5.494], [0.311, 0.921, 12.287], [2.879, 0.58, 6.106], [9.349, 1.154, 11.493], [1.634, 6.821, 12.534], [4.71, 0.629, 8.08], [7.489, 8.835, 5.511], [3.012, 1.017, 12.604], [4.408, 0.924, 6.49], [2.205, 6.967, 10.995], [1.801, 0.553, 11.619], [7.22, 0.104, 7.567], [5.944, 5.503, 11.229], [5.75, 8.758, 8.384], [9.016, 5.047, 7.605], [2.831, 7.26, 6.55], [1.917, 1.412, 10.285], [1.855, 9.521, 11.163], [1.318, 0.357, 6.486], [1.547, 7.996, 7.277], [1.618, 2.998, 10.039], [1.93, 5.482, 13.393], [1.48, 3.674, 11.466], [7.268, 7.373, 6.191], [4.265, 6.544, 6.873], [5.63, 6.304, 12.646], [5.257, 3.793, 6.885], [1.049, 0.831, 8.023], [6.606, 7.639, 12.986], [5.643, 7.14, 6.231], [7.098, 10.354, 5.955], [4.475, 2.363, 10.818], [4.144, 8.468, 10.324], [0.276, 7.023, 7.559], [6.597, 10.462, 11.741], [7.945, 3.644, 13.602], [0.237, 3.032, 9.2], [8.124, 0.929, 5.294], [9.267, 6.506, 11.521], [0.653, 2.47, 18.451], [0.543, 2.001, 23.276], [0.544, 7.255, 23.274], [5.796, 3.154, 23.697], [6.395, 7.849, 14.546], [0.474, 0.431, 15.87], [9.297, 8.405, 23.698], [9.294, 9.84, 22.17], [0.886, 6.505, 19.371], [9.275, 9.995, 20.013], [2.288, 8.403, 23.7], [7.543, 7.257, 23.279], [7.543, 0.751, 21.689], [4.043, 0.751, 21.687], [2.293, 4.59, 22.177], [5.794, 8.405, 23.706], [9.294, 5.963, 23.647], [5.759, 10.172, 20.105], [5.644, 4.862, 19.767], [2.508, 4.958, 19.561], [6.072, 3.693, 18.018], [0.371, 0.805, 19.582], [7.5, 0.671, 19.57], [5.377, 3.013, 16.247], [7.547, 3.477, 21.882], [4.043, 6.002, 21.692], [0.546, 5.994, 21.694], [5.986, 5.619, 16.617], [0.545, 3.468, 21.885], [4.043, 7.253, 23.278], [5.79, 0.713, 23.644], [2.292, 9.838, 22.169], [4.211, 10.5, 17.74], [0.543, 8.718, 21.876], [2.296, 5.961, 23.648], [5.795, 4.594, 22.173], [2.438, 7.482, 20.075], [4.193, 0.876, 19.524], [0.368, 4.946, 18.012], [5.793, 9.842, 22.175], [9.297, 4.592, 22.176], [7.708, 6.478, 19.699], [3.809, 7.198, 17.731], [5.988, 7.441, 19.567], [4.06, 1.463, 16.359], [3.767, 2.572, 18.318], [2.291, 3.15, 23.705], [7.558, 10.066, 17.866], [4.044, 3.476, 21.888], [1.398, 7.426, 17.579], [2.823, 4.595, 16.294], [4.17, 6.543, 19.638], [9.864, 1.843, 15.043], [9.292, 0.71, 23.642], [4.044, 8.725, 21.889], [0.543, 0.744, 21.691], [7.64, 7.389, 17.154], [9.47, 7.405, 19.201], [7.542, 6.004, 21.694], [6.067, 2.073, 19.249], [9.381, 3.63, 18.519], [9.294, 3.153, 23.702], [5.792, 5.963, 23.647], [9.073, 2.02, 19.712], [7.544, 2.007, 23.272], [2.13, 3.777, 17.884], [7.542, 8.725, 21.888], [2.292, 0.708, 23.641], [4.042, 2.003, 23.273], [9.167, 8.941, 17.664], [9.128, 4.824, 20.108], [2.298, 0.211, 19.963], [7.125, 6.124, 17.108], [0.238, 10.318, 17.847], [7.745, 5.233, 18.056], [5.654, 8.814, 16.513], [2.102, 1.757, 16.152], [7.863, 2.883, 17.351], [0.344, 3.58, 13.347], [2.933, 7.795, 15.699], [7.056, 4.359, 11.406], [8.184, 3.939, 12.221], [9.269, 4.969, 12.08], [2.642, 7.484, 17.052], [1.776, 9.746, 14.963], [2.264, 8.531, 14.695], [5.456, 0.373, 15.422], [7.418, 1.99, 15.014], [8.979, 2.698, 11.699], [2.287, 8.02, 13.438], [9.511, 9.461, 15.843], [4.195, 5.103, 14.65]]}, "structure_after_r2SCAN": {"cell_angstrom": [10.5, 10.5, 29.0], "elements": "O O O O O O Si O O O O Si O Si O O O O O O Si Si O O O Si O O Si Si O O Si O O O Si Si O O O Si O Si O Si O O O O O Si Si Si O O Si Si O Si O Si O Si O O O Si O O O Si O Hf Hf O O Hf O Hf Hf O O Hf O O Hf O O O O O Hf Hf Hf O O O O O O Hf O Hf O O O Hf O Hf O Hf Hf Hf O O Hf O O O O O O Hf O O O O O O O O Hf O O O Hf Hf O O Hf Hf O O B O O La O O La O O B O B O B O La O O O La", "tags": "01110010100100101010101110010100001011001011010001100111001001001101110112221122112222222111111122212222122211122111112121111222112112212122211111111111111111111111", "positions_angstrom": [[5.513, 0.102, 5.607], [9.601, 0.798, 9.98], [0.227, 6.968, 12.269], [6.355, 6.769, 10.08], [1.048, 9.253, 6.37], [4.401, 6.578, 8.495], [4.322, 3.576, 9.734], [0.268, 1.223, 5.566], [5.858, 1.064, 12.482], [9.171, 1.807, 7.552], [7.974, 6.078, 5.438], [4.394, 1.805, 12.325], [6.774, 4.021, 6.416], [9.333, 6.546, 8.179], [8.246, 0.195, 12.141], [2.059, 8.61, 8.684], [6.245, 8.968, 11.983], [5.366, 3.629, 8.498], [9.413, 6.566, 9.85], [2.837, 3.448, 9.057], [5.185, 7.648, 9.388], [8.251, 4.642, 6.216], [4.626, 4.87, 10.695], [8.207, 7.342, 12.186], [4.242, 2.814, 13.574], [6.03, 10.327, 8.621], [4.247, 4.987, 6.453], [6.493, 0.242, 10.088], [10.263, 1.562, 8.704], [2.532, 8.342, 10.197], [8.074, 7.434, 7.625], [4.642, 2.486, 6.199], [9.298, 1.867, 5.932], [9.106, 3.44, 5.494], [0.372, 0.914, 12.316], [2.879, 0.58, 6.106], [9.406, 1.182, 11.542], [1.83, 6.722, 12.336], [4.71, 0.629, 8.08], [7.489, 8.835, 5.511], [3.152, 0.742, 12.458], [4.408, 0.924, 6.49], [2.234, 6.849, 10.762], [1.812, 0.453, 11.583], [7.22, 0.104, 7.567], [6.069, 5.504, 11.064], [5.75, 8.758, 8.384], [9.016, 5.047, 7.605], [2.831, 7.26, 6.55], [1.922, 1.381, 10.292], [1.741, 9.436, 11.088], [1.318, 0.357, 6.486], [1.547, 7.996, 7.277], [1.634, 2.961, 10.026], [2.246, 5.444, 13.209], [1.531, 3.657, 11.44], [7.268, 7.373, 6.191], [4.265, 6.544, 6.873], [5.838, 6.315, 12.497], [5.257, 3.793, 6.885], [1.049, 0.831, 8.023], [6.76, 7.684, 12.839], [5.643, 7.14, 6.231], [7.098, 10.354, 5.955], [4.472, 2.373, 10.815], [4.148, 8.467, 10.333], [0.276, 7.023, 7.559], [6.702, 10.457, 11.653], [7.559, 3.835, 13.46], [0.248, 3.026, 9.205], [8.124, 0.929, 5.294], [9.387, 6.467, 11.504], [0.77, 2.807, 17.88], [0.614, 2.452, 22.722], [0.615, 7.707, 22.72], [5.867, 3.605, 23.143], [6.505, 7.973, 14.368], [0.454, 0.525, 15.286], [9.369, 8.856, 23.145], [9.366, 10.292, 21.616], [0.918, 6.933, 18.89], [9.303, 10.427, 19.41], [2.36, 8.854, 23.146], [7.614, 7.708, 22.725], [7.614, 1.202, 21.135], [4.114, 1.202, 21.133], [2.365, 5.041, 21.623], [5.865, 8.856, 23.152], [9.365, 6.414, 23.094], [5.871, 10.611, 19.54], [5.811, 5.352, 19.254], [2.574, 5.377, 19.209], [6.116, 3.977, 17.609], [0.471, 1.147, 19.016], [7.563, 1.276, 18.973], [5.522, 3.245, 15.851], [7.618, 3.929, 21.329], [4.115, 6.454, 21.138], [0.618, 6.445, 21.14], [5.987, 5.897, 16.194], [0.616, 3.919, 21.331], [4.114, 7.704, 22.724], [5.862, 1.164, 23.09], [2.364, 10.289, 21.615], [4.137, 10.835, 17.222], [0.615, 9.169, 21.322], [2.368, 6.412, 23.095], [5.866, 5.045, 21.619], [2.479, 7.943, 19.537], [4.241, 1.214, 18.985], [0.447, 5.317, 17.591], [5.864, 10.293, 21.621], [9.369, 5.043, 21.622], [7.698, 6.794, 19.085], [3.851, 7.446, 17.26], [6.034, 7.913, 19.08], [4.038, 1.788, 15.754], [3.76, 2.881, 17.792], [2.363, 3.601, 23.151], [7.545, 10.512, 17.368], [4.115, 3.927, 21.334], [1.46, 7.74, 17.059], [2.915, 4.742, 15.871], [4.239, 7.037, 19.178], [9.819, 2.093, 14.787], [9.364, 1.162, 23.089], [4.116, 9.176, 21.336], [0.614, 1.195, 21.137], [7.617, 7.644, 16.873], [9.502, 7.781, 18.743], [7.614, 6.455, 21.141], [5.947, 2.553, 19.018], [9.478, 3.954, 18.084], [9.365, 3.604, 23.148], [5.863, 6.414, 23.093], [9.3, 2.45, 19.388], [7.615, 2.458, 22.718], [2.217, 4.212, 17.565], [7.614, 9.176, 21.334], [2.364, 1.16, 23.087], [4.114, 2.454, 22.719], [9.128, 9.342, 17.285], [9.177, 5.232, 19.571], [2.348, 0.528, 19.473], [7.159, 6.372, 16.626], [0.302, 10.607, 17.292], [7.86, 5.408, 17.431], [5.604, 9.094, 16.212], [2.088, 1.78, 15.345], [7.839, 2.871, 17.31], [0.563, 3.678, 13.387], [3.098, 8.281, 15.32], [7.202, 4.383, 11.141], [8.146, 3.992, 12.182], [9.278, 4.964, 12.144], [2.709, 7.823, 16.577], [1.535, 9.715, 14.241], [2.349, 8.674, 14.2], [5.447, 0.581, 15.038], [7.429, 1.968, 14.651], [8.968, 2.677, 11.891], [2.609, 7.942, 13.083], [9.37, 9.712, 15.406], [4.482, 5.106, 14.293]]}, "run_times": ["melt and quench of 2 cells with the learned potential PET-MAD, 64 runs (164 atoms): 2,577 to 6,967 s each on 4 vCPUs (AMD EPYC, Intel Xeon).", "r²SCAN relaxation, 128 runs (164 atoms): 108 to 1,309 s each on 16 vCPUs (AMD EPYC, Intel Xeon).", "HSE06 single point, 4 runs (164 atoms): 462 to 639 s each on 16 vCPUs (AMD EPYC)."]}